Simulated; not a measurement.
{"formula": "Al2WO6", "space_group": "P4_2/mnm", "property": "Bader charges", "method": {"name": "r²SCAN, with Bader's analysis of the density", "program": "our DFT code", "known_error": "In our tests on over 100 crystals, our DFT code's and VASP's mean charges of an element differed by 0.01 e in the median, and by about 0.3 e at most, in perchlorates, where our DFT code's match a calculation with all the electrons."}, "notes": ["Sites are numbered by element in the order of the structure's list, and are given only where an element's atoms differ by 0.05 e or more.", "A Bader charge is not an oxidation state: in a salt it's usually smaller, and in an alloy it also counts how the atoms share the space.", "Our own script averages the atoms' charges, and gives any maximum of the density on a bond between two like atoms of a non-metal or metalloid to those atoms.", "The values leave out spin–orbit coupling.", "The remaining notes are on the crystal's structure and ground state.", "The gap in r²SCAN is typically 20 to 30% too narrow, by our tests."], "values": {"mean_charges_e": {"Al": 2.6, "W": 3.22, "O": -1.4}, "charges_of_unlike_sites_e": {"O1": -1.44, "O2": -1.39}, "mean_basin_volumes_Å3": {"Al": 3.2, "W": 8.4, "O": 12.0}}, "structure": {"cell": {"a": 4.486, "c": 8.604}, "sites": [["Al", "4e", 0, 0, 0.3359], ["W", "2a", 0, 0, 0], ["O", "4f", 0.3048, 0.3048, 0], ["O", "8j", 0.3017, 0.3017, 0.3338]], "relaxed_in": "r²SCAN", "starting_structure": "a calculated one from the Alexandria database"}, "ground_state": {"method": "r²SCAN", "program": "our DFT code", "energy_above_hull_meV_per_atom": 13, "magnetic_order": "none"}, "run_times": {"this_property": ["Our DFT code, r²SCAN single point with Bader charges (18 atoms, 216 k-points): 13 s on 4 vCPUs (AMD EPYC)."]}}